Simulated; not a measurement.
{"formula": "DyAgSe2", "space_group": "I4_1md", "property": "relaxed structure and formation energy", "method": {"name": "r²SCAN", "program": "our DFT code", "known_error": "On compounds of trivalent lanthanides with 4f in the core in our tests, it missed measured volumes by 1.5% and five formation enthalpies by 0.1 eV per atom on average. Its competing phases and elements may have used one too. Put on one zero, their energies agreed within 0.13 meV per atom in nine of ten, but about one magnetic run in fifty ended in another state."}, "notes": ["A learned potential took the relaxation's first steps, and DFT finished it. No distortion of lower symmetry was looked for, except any that an order of spins or orbitals brings, so the crystal may be unstable against one.", "The hull is built from a list of measured and predicted phases of these elements, in the same method. Most of those were relaxed by a learned potential and then loosely by DFT, which in a few left the potential's cell as it was.", "A label such as Se1 counts that element's sites, in the structure's order.", "A real form can lie above another if it is made at high pressure or temperature. DFT can also misrank two forms, as r²SCAN puts rutile above anatase, and hcp Co above bcc.", "Dy is calculated as trivalent, with its 4f electrons held in the core, so their moment and levels are left out. Its PAW file is pslibrary's, regenerated with an added f projector that was set by agreement with VASP.", "Holding 4f in the core leaves false steps in formation energy from one lanthanide to the next. The energy above the hull mostly cancels these steps. A frozen 4f shell overstates the lanthanides' contraction. In our r²SCAN tests against measured cells, insulators' volumes were typically 2% too large with Pr or Nd and 1 to 2% too small with Dy to Tm, against 0.5% too large with Y, La or Lu.", "r²SCAN puts Cu's and Ag's filled d levels too high, so such a compound's gap is typically 0.6 to 1.1 eV too narrow, and can close."], "structure": {"cell": {"a": 5.655, "c": 12.314}, "sites": [["Ag", "4a", 0, 0, 0], ["Dy", "4a", 0, 0, 0.4644], ["Se", "4a", 0, 0, 0.2303], ["Se", "4a", 0, 0, 0.6951]], "relaxed_in": "r²SCAN", "before_relaxation": {"source": "a calculated one from the Materials Project", "space_group": "I4_1md", "cell": {"a": 5.627, "c": 12.326}, "sites": [["Ag", "4a", 0, 0, 0], ["Dy", "4a", 0, 0, 0.4608], ["Se", "4a", 0, 0, 0.2269], ["Se", "4a", 0, 0, 0.6907]]}}, "values": {"formation_energy_eV_per_atom": -1.4, "energy_above_hull_meV_per_atom": 37, "band_gap_eV": 0.98, "gap_is_direct": false, "least_direct_gap_eV": 2.08, "density_g_per_cm3": 7.23, "volume_Å3_per_atom": 24.61, "magnetic_order_without_4f_moments": "none", "dimensions_of_bonding": 3, "is_polar": true, "nearest_neighbours_Å": {"Dy–Se": 2.83, "Ag–Se": 2.84}, "neighbours": {"Ag": "5 Se (3 at 2.84 and 2 at 2.91 Å) [AgSe₅ square pyramid]", "Dy": "6 Se (2 at 2.83, 3 at 2.84 and 1 at 2.88 Å) [DySe₆ octahedron, angles 85 to 95°]", "Se1": "3 Dy (2 at 2.83 and 1 at 2.88 Å) and 3 Ag at 2.84 Å", "Se2": "3 Dy at 2.84 Å and 2 Ag at 2.91 Å"}, "shortest_distances_of_other_pairs_Å": {"Ag–Dy": 3.87}, "lowest_mixture_of_other_formulas": [{"formula": "Dy2Se3", "space_group": "Fddd", "share_of_atoms": 0.625, "formation_energy_eV_per_atom": -2.2, "structure_is_by_analogy": true}, {"formula": "Ag2Se", "space_group": "P2_12_12_1", "share_of_atoms": 0.375, "formation_energy_eV_per_atom": -0.132, "structure_is_from": "the Materials Project"}], "energy_above_that_mixture_meV_per_atom": 24}, "measured": ["Measured: density 7.29 g/cm³ (tetragonal, AgYbS2 type, X-ray)."], "notes_on_the_results": {"notes": ["Through its 5 Se, Ag shares edges with 6 Dy, and corners with 8 Ag (Ag–Se–Ag 95 to 170°) and 3 Dy. Through its 6 Se, Dy shares edges with 6 Ag and 4 Dy, and corners with 3 Ag and 4 Dy (Dy–Se–Dy 170 to 172°).", "The formation energy is relative to fcc Ag, hcp Dy (taken without spin, though weak 5d moments would lower that metal by about 20 meV per atom in r²SCAN with 4f frozen) and trigonal Se.", "The crystal lies 37 meV per atom above another structure of this formula, one built by analogy with a form of DyAgTe₂, in space group P-42_1m. That structure has a formation energy of −1.437 eV per atom and 24.4 Å³ per atom, and is listed with 8 atoms in its primitive cell. On its own mesh of k-points, that structure's gap is 1.4 eV in r²SCAN.", "The relaxed crystal is itself among the listed phases, one from the Materials Project, and the Materials Project or the COD lists a sample in its space group.", "No moments survive from a start with parallel spins.", "The band gap is indirect, from the zone-boundary point k = (0.5, 0.5, 0) to Γ. The least direct gap lies at Γ. Here k is in the reciprocal axes of the conventional cell."]}, "run_times": {"relaxation_and_ground_state": ["The learned potential PET-OMat, first guess at the structure, which DFT may not use (8 atoms): 7 s on 4 vCPUs (AMD EPYC).", "Our DFT code, r²SCAN single point, 2 runs (8 atoms): 9 s (200 k-points) and 16 s (75 k-points, spin-polarised) on 4 vCPUs (AMD EPYC).", "Our DFT code, r²SCAN relaxation (8 atoms, 75 k-points, 6 steps): 10 s on 4 vCPUs (Intel Xeon 6975P-C).", "Our DFT code, r²SCAN single point with band energies, 2 runs (8 atoms, 75 k-points): 11 s (bands at 7 k-points) and 14 s (bands at 35 k-points) on 4 vCPUs (AMD EPYC).", "Together these used 4.5 vCPU-minutes."]}}